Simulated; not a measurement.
{"formula": "TaRhGe", "space_group": "Pnma", "property": "dilute substitutional solute", "of": {"solute": "Te"}, "method": {"name": "r²SCAN supercell, relaxed in a fixed cell and corrected for its strain", "program": "dft", "known_error": "In pure non-magnetic metals, plain r²SCAN missed 22 measured heats of solution by 0.13 eV on average and up to 0.5, 32 changes of volume by 0.6 Å³ and up to 3.8, with transition metals' the worst, and 18 bindings with a vacancy by 0.07 eV and up to 0.2, and all three heats at saturation were 0.3 to 0.7 eV too high; no compound was checked."}, "notes": ["One atom of Te took the place of one of Ge or Ta or Rh in a supercell of 48 atoms that repeats every 9.8 Å, and the atoms were relaxed in the fixed cell. Each of three unlike sites was calculated.", "The values leave out spin–orbit coupling.", "The remaining notes are on the crystal's structure and ground state.", "A real form can lie above another if it is made at high pressure or temperature. DFT can also misrank two forms, as r²SCAN puts rutile above anatase, and hcp Co above bcc."], "values": {"replaces": "Ge", "heat_of_solution_from_its_element_eV": 1.23, "chemical_potential_of_the_replaced_atom_for_that_heat_from_its_element_eV": -0.69, "heat_of_solution_at_saturation_eV": 1.73, "change_of_volume_Å3_per_solute_atom": 7.6}, "structure": {"cell": {"a": 6.432, "b": 3.827, "c": 7.426}, "sites": [["Ta", "4c", 0.0279, 0.25, 0.1777], ["Rh", "4c", 0.1436, 0.25, 0.5632], ["Ge", "4c", 0.26, 0.25, 0.8759]], "relaxed_in": "r²SCAN", "starting_structure": "a calculated one from the Materials Project"}, "ground_state": {"method": "r²SCAN", "program": "dft", "energy_above_hull_meV_per_atom": 27, "magnetic_order": "none"}, "notes_on_the_results": {"notes": ["Its heat of solution on Ge is 1.23 eV, counted from trigonal Te (space group P3_121). That is for the growth of the host that favours the solute most, with a chemical potential, counted from the element at 0 K, of −0.69 eV for Ge, in equilibrium with solid Ta₅Ge₃ from our own calculations and solid TaRh₂ from our own calculations. The heat would be 3.23 eV on Ta and 4.64 eV on Rh, in the growth that favours each. So those differences needn't be site preferences. The Te prefers the site of Ge to that of Ta by 2.39 eV where the host is grown poorest in Ge, and the site of Ge to that of Ta by 1.33 eV where it is poorest in Ta or Rh. At saturation the heat on Ge is 1.73 eV, with chemical potentials, counted from the elements at 0 K, of −0.43 eV for Te and −0.63 eV for Ge, in equilibrium with solid TaRhTe₄ from the Materials Project, solid TaRh₂ from our own calculations and solid GeTa₄Te₄ from our own calculations. That heat depends on how stable solid TaRh₂ and solid GeTa₄Te₄ really are, for which only a predicted structure was used. The higher the heat at saturation, the less dissolves.", "With the Te on Ge, relaxing moves the nearest atoms: 4 Rh by 0.06 Å outwards on average; 5 Ta by 0.11 Å outwards on average. The Te ends 0.05 Å off the site, and as nearest neighbours has 4 Rh at 2.50 to 2.58 Å and 5 Ta at 2.77 to 2.89 Å. By the cell's stress and the host's bulk modulus, each atom of Te would swell the crystal by 7.6 Å³, or 50% of a mean atom's volume. For the fixed cell's strain, 0.04 eV has been taken off its energy there. This state has no moments, and no run started with one on the solute.", "On Ta the Te would change the volume by +10.3 Å³, and has 5 Ge at 2.61 to 2.99 Å, 6 Rh at 2.69 to 3.41 Å and 2 Ta at 2.99 Å. On Rh it would change the volume by +11.4 Å³, and has 4 Ge at 2.67 to 2.80 Å, 6 Ta at 2.82 to 3.19 Å and 2 Rh at 2.83 Å.", "No site between the atoms was calculated. Each cell was relaxed again after the Te had been pushed 0.3 Å off its place, so that no symmetry could hold it. That gained no more than 0.02 eV. A lower form may still have been missed. Zero-point motion and the entropy of vibrations are left out.", "The remaining notes are on the crystal's structure and ground state.", "The crystal lies 27 meV per atom above another structure of this formula, one built by analogy with a form of TaRhSn, in space group F-43m."]}, "run_times": {"this_property": ["Choice of a supercell: 2 s on 16 vCPUs (AMD EPYC).", "r²SCAN single point, 9 runs: from 11 s (12 atoms, 864 k-points) to 2.6 min (48 atoms, 6×6×6 k-mesh) on 16 vCPUs (AMD EPYC), summing to 11 min.", "r²SCAN relaxation in a fixed cell, 9 runs (48 atoms, 3×3×3 k-mesh): from 35 s (4 steps) to 85 s (7 steps) on 16 vCPUs (AMD EPYC), summing to 8.8 min.", "Together these used 5.3 vCPU-hours.", "Its runs, timed or not, include those on the perfect crystal, but not any shared ones behind its elements' energies and its competing phases."]}}